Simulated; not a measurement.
{"fragment": "AlCl3F", "formula": "AlCl3F", "face": "Al₃Ti(110)", "about": "Part of a network of reactions for the thermal atomic layer deposition of Al3Ti on itself. The slab was cut from the crystal at rev-vdW-DF2's lattice (a = 3.833, c = 8.610 Å), and is 8.1 Å thick, with its lowest 57% of atoms held and Al outermost. In rev-vdW-DF2 it had the lowest surface energy of 23 endings of 9 low-index faces that aren't polar, each in its smallest cell, at chemical potentials midway between those of the film's equilibria with its two neighbouring solids. In rev-vdW-DF2's tests of this slab with Cl, CO and an adatom, a finer k-mesh than the energies' moved an energy of adsorption by up to 0.03 eV (1.9%), a wider cell (where the site was the same) by 0.007 eV (0.5%), and more held layers by 0.07 eV (4.5%), where the percentages are of those energies' mean size.", "method": "Plane-wave PAW DFT. rev-vdW-DF2 made the structures and vibrations, from starts that learned potentials proposed, and r²SCAN+rVV10, optB88-vdW and RPBE are single points on those structures. optB88-vdW is close kin to rev-vdW-DF2, so their agreement shows little, and RPBE has no dispersion, so it binds large fragments too weakly. A star marks what is adsorbed. Each fragment is alone in its cell on a clean face, where a film that grows is crowded and rough. Energies are electronic, with no zero-point energy unless they say so. The slab is Al66Ti18, with its lowest 48 atoms held, in a cell of 1.40 nm² by 27.5 Å, with a dipole correction. Its k-mesh is 2×2 shifted for structures and 3×3 shifted for energies, which are extrapolated from a Gaussian smearing of 0.2 eV. Each energy had a search for lower electronic states. rev-vdW-DF2's also tested for a magnet, and the other methods have spin only where it found one. Free molecules and solids were relaxed in rev-vdW-DF2 too, in cells and meshes of their own, and each method has one cutoff for them and the slab. Atoms count as bonded within 1.22 times the sum of their covalent radii plus 0.1 Å, and hollows of different stacking aren't told apart. Wavenumbers are with the slab held still, so by the reduced mass the stretch of a bond to one of its atoms is too low, by up to about half where that atom is much the lighter.", "search": "The learned potential PET-MAD relaxed 112 starts, which were made by docking it at random sites. It then tried 96 changes to the lowest. Another learned potential relaxed 144 more starts. DFT relaxed 5 of the proposed structures. Its state came from none of those searches' starts, but from a second search or a saddle's descent.", "known_errors": ["Against 9 binding energies of H, O and small molecules on Ru, Rh and Ir, derived from measurements, the mean absolute error was 0.33 eV (29% of the mean size) in rev-vdW-DF2, 0.49 (43%) in r²SCAN+rVV10, 0.33 (29%) in optB88-vdW and 0.29 (25%) in RPBE. In rev-vdW-DF2, all of them were too strong. RPBE's error is mostly that of NH₃ and two alkanes, which it binds too weakly or not at all. In rev-vdW-DF2, 7 differences between them of over 0.2 eV (0.61 on average) were 25% off, and 100% had the right sign. So rev-vdW-DF2 missed our pass mark (0.2 eV and 25%, with differences under 50% off and 85% right in sign). Trends between faces are barely tested. No measured case had a halogen, a precursor or a large ligand, or was on Mo or a compound.", "In all 26 whole reactions that were checked against tabulated enthalpies (of metal halides, carbonyls and RuO₄), all four methods put the way from the gaseous precursor to the film too far uphill, by a mean 1.6 to 1.9 eV a molecule (47% to 57% of the mean size). Their spread doesn't show this error, and how it's shared among the steps is unknown.", "A random 75 early fragments were searched again, about three times as hard and from another seed. In rev-vdW-DF2 that found a state over 0.1 eV lower (3% of a mean formation energy) in 6 of them, by at most 0.8 eV. The larger ones among them had had about 50 to 65 starts on PET-MAD, where later ones have 112."], "first_starts_that_became_something_else_on_PET-MAD": {"AlCl2F* + Cl*": 21, "AlCl3* + F*": 5, "AlClF* + 2 Cl*": 2}, "formation_energy_eV": {"reaction": "Al(solid) + 3 HCl(g) + HF(g) → AlCl3F* + 2 H2(g)", "rev-vdW-DF2": -6.55, "r²SCAN+rVV10": -6.84, "optB88-vdW": -6.91, "RPBE": -5.2, "range": "1.71 eV, 27% of their mean size (0.36 eV without RPBE)", "signs": "agree"}, "in_rev-vdW-DF2": {"bonded": "Al to 4 Al and 1 Ti; Cl to 1 Al (×3); F to 1 Al", "bonds_to_the_slab_Å": {"Al1–Ti(s)": [2.77], "Al1–Al(s)": [2.83, 2.89, 2.9, 2.97], "Cl2–Al(s)": [2.32], "Cl3–Al(s)": [2.43], "Cl4–Al(s)": [2.4], "F5–Al(s)": [1.86]}, "own_bonds_Å": {"Al1–Cl2": 2.53, "Al1–Cl3": 2.35, "Al1–Cl4": 2.38, "Al1–F5": 1.9}, "bader_charge_e": -2.04, "bader_charges_e": {"Al1": 1.46, "Cl2": -0.85, "Cl3": -0.84, "Cl4": -0.84, "F5": -0.96}, "work_function_eV": {"clean": 4.3, "with_it": 4.77}, "d_band_centre_of_the_bonded_atoms_when_clean_eV": 1.23, "largest_move_of_a_slab_atom_Å": 0.11, "poses_and_their_eV_above_it_on_the_structures_mesh": [["Al to 4 Al and 1 Ti; Cl to 1 Al (×3); F to 1 Al", 0.0], ["Cl to 1 Al; F to 1 Al", 0.24]], "structure_Å": "Al1 0.00 0.00 1.48; Cl2 1.66 1.70 2.35; Cl3 -1.53 1.51 2.42; Cl4 1.47 -1.60 2.43; F5 -1.28 -1.36 1.81; Ti(s) 0.07 0.07 -1.29; Al(s) -1.36 -2.05 0.09; Al(s) 1.46 2.19 0.10; Al(s) 1.47 -2.05 0.08; Al(s) -1.33 2.18 0.09"}, "doubts": ["Some of these results are doubtful; see the notes after them."], "notes_on_the_results": {"doubts": ["In DFT 1 of its 5 starts didn't stay whole, and the lowest of those became AlCl2F* + Cl*, so this minimum may be a high and short-lived one, whose energy is no guide to how strongly the face binds it."]}, "run_times": ["a search for a fragment's poses with the learned potential PET-MAD (89 atoms): 507 s on 16 vCPUs (AMD EPYC).", "relaxations with a learned potential, and not DFT (89 atoms): 20 s on one shared H100.", "rev-vdW-DF2 relaxation of a slab, 6 runs (84 to 89 atoms): 22 to 253 s each on 16 vCPUs (AMD EPYC, Intel Xeon).", "rev-vdW-DF2 single point on a slab, with a search for lower electronic states, 3 runs (84 to 89 atoms): 15 to 220 s each on 16 vCPUs (AMD EPYC).", "r²SCAN+rVV10 single point on a slab, with a search for lower electronic states, 2 runs (84 to 89 atoms): 85 to 129 s each on 16 vCPUs (AMD EPYC).", "optB88-vdW single point on a slab, with a search for lower electronic states, 2 runs (84 to 89 atoms): 29 to 67 s each on 16 vCPUs (AMD EPYC, Intel Xeon).", "RPBE single point on a slab, with a search for lower electronic states, 2 runs (84 to 89 atoms): 21 to 27 s each on 16 vCPUs (AMD EPYC).", "rev-vdW-DF2 force constants of an adsorbate by finite differences in the DFT code (89 atoms): 684 s on 16 vCPUs (AMD EPYC)."]}